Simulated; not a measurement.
{"formula": "Sr3RhAu", "space_group": "P2_1/c", "property": "orbital make-up of the electronic states", "method": {"name": "r²SCAN, with Löwdin's projections of the states", "program": "our DFT code", "known_error": "In our tests on 61 crystals, our DFT code and VASP agreed within 0.05 eV on a centre and 1 point on a share nine times in ten, but another choice of orbitals often changes a share by 10 to 60% of itself, and typically moves a centre by 0.1 eV, or by 0.3 for an early metal's d and 0.7 for a metal's p."}, "notes": ["Our DFT code projects the states on free atoms' orbitals, made orthogonal by Löwdin's method, and our own script averages over energy, so counts and shares are approximate.", "A shell's centre is the mean energy of the middle 80% of its filled states, over all its element's atoms, and its marks are the means around their 10% and 90% points. Its count includes its share of the bonds, so a formally empty shell has one too.", "Energies are from the Fermi level, and states are counted down to −12 eV. A shell may have gaps between its marks, so its centre is a mean and needn't be a level. Weight in a distant band can pull a mark far out, and the centre too.", "Densities of states are of both spins, and are converged to about 5%, except beside narrow peaks and in dips. Those at the Fermi level are averaged over about 0.1 eV, so beside a steep edge they take in its tail.", "The rest of the states lies in shells that aren't named, such as most elements' outer s, or in no orbital, as between the atoms. Most metals' empty p shells aren't projected on, so their neighbours' counts and shares take in part of that weight.", "The empty d shell of Sr is projected on for the shares, and not for the counts.", "The d shell of Sr is wide enough to take in part of the neighbours' states, so its weight at the Fermi level can be too high.", "These states are calculated without spin–orbit coupling, which would split Au 5d."], "values": {"filled_shells": {"Rh 4d": {"electrons_per_atom": 9.0, "centre_eV": -1.49, "lower_mark_eV": -2.2, "upper_mark_eV": -0.6}, "Au 5d": {"electrons_per_atom": 9.9, "centre_eV": -4.66, "lower_mark_eV": -4.9, "upper_mark_eV": -4.4}}, "states_at_the_fermi_level_per_eV_per_atom": 0.4, "mean_states_per_eV_per_atom_in_ranges_from_the_fermi_level": {"−1.5 to 0 eV": 1.0, "−0.3 to 0 eV": 0.52, "0 to 0.3 eV": 0.5, "0 to 1.5 eV": 0.7}, "shares_at_the_fermi_level_percent": {"Sr 4d": 50, "Rh 4d": 18, "Au 5d": 1, "the rest": 31}, "states_at_the_fermi_level_per_eV_per_atom_of_its_element": {"Sr 4d": 0.34, "Rh 4d": 0.36, "Au 5d": 0.019}}, "structure": {"cell": {"a": 9.345, "b": 7.885, "c": 8.84, "beta": 103.88}, "sites": [["Sr", "4e", 0.0478, 0.018, 0.2098], ["Sr", "4e", 0.2739, 0.6464, 0.0899], ["Sr", "4e", 0.3482, 0.1965, 0.9703], ["Rh", "4e", 0.0625, 0.1558, 0.5279], ["Au", "4e", 0.4152, 0.5417, 0.7895]], "relaxed_in": "r²SCAN", "starting_structure": "a calculated one from the Alexandria database"}, "ground_state": {"method": "r²SCAN", "program": "our DFT code", "energy_above_hull_meV_per_atom": 22, "magnetic_order": "none"}, "notes_on_the_results": {"notes": ["Within 1.5 eV of the Fermi level the density of states, per eV and atom and averaged over about 0.1 eV, is highest (1.82) at −1.35 eV. It stays above half of that from −1.88 to −1.18 eV, which reaches beyond those 1.5 eV. Within 1.5 eV of the Fermi level it is lowest (0.39) at +0.05 eV."]}, "run_times": {"this_property": ["Our DFT code, r²SCAN single point with density of states, 2 runs (20 atoms, 80 k-points, 576-point k-mesh for the density of states): 3.5 to 3.6 min each on 16 vCPUs (Intel Xeon).", "Of these, the runs added for the analysis of the shells (methods run: r²SCAN) used 58 vCPU-minutes.", "Of these, the runs added for the analysis of the Fermi level (methods run: r²SCAN) used 55 vCPU-minutes.", "A calculation may also rest on runs that weren't added for it."]}}